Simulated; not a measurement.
{"formula": "CaLaPd4Ga2", "space_group": "P-6m2", "property": "relaxed structure and formation energy", "method": {"name": "r²SCAN", "program": "dft", "known_error": "On alloys and other crystals with few anions or none in our tests, it missed measured formation enthalpies by 0.05 eV per atom and volumes by 1.5% on average. Its competing phases and elements may have used any of our builds. Put on one zero, their energies agreed within 0.13 meV per atom in nine of ten, but about one magnetic run in fifty ended in another state."}, "notes": ["A learned potential took the relaxation's first steps, and DFT finished it. No distortion of lower symmetry was looked for, except any that an order of spins or orbitals brings, so the crystal may be unstable against one.", "The hull is built from a list of measured and predicted phases of these elements, in the same method. Most of those were relaxed by a learned potential and then loosely by DFT, which in a few left the potential's cell as it was.", "In our tests the cohesive energies of 22 transition metals missed by 0.4 eV per atom on average, and a compound carries its elements' errors in proportion.", "The states at the Fermi level are averaged over about 0.1 eV.", "A label such as Pd1 counts that element's sites, in the structure's order.", "Our list of phases has no other structure of this formula, so none was compared."], "values": {"formation_energy_eV_per_atom": -0.81, "energy_above_hull_meV_per_atom": 46, "cohesive_energy_eV_per_atom": 4.32, "band_gap_eV": 0.0, "states_at_fermi_level_per_eV_per_atom": 0.47, "unenhanced_sommerfeld_coefficient_mJ_per_K2_per_mol_of_atoms": 1.11, "density_g_per_cm3": 7.74, "volume_Å3_per_atom": 19.96, "magnetic_order": "none", "dimensions_of_bonding": 3, "is_polar": false, "nearest_neighbours_Å": {"Pd–Ga": 2.6, "Ca–Pd": 3.0, "La–Pd": 3.06}, "neighbours": {"Ca": "8 Pd (2 at 3.00 and 6 at 3.07 Å) and 6 Ga at 3.44 Å", "La": "8 Pd (2 at 3.06 and 6 at 3.10 Å) and 6 Ga at 3.54 Å", "Pd1": "3 Ga at 2.62 Å, 3 Pd at 2.83 Å, 1 Ca at 3.00 Å and 3 La at 3.10 Å", "Pd2": "3 Ga at 2.60 Å, 3 Pd at 2.83 Å, 1 La at 3.06 Å and 3 Ca at 3.07 Å", "Ga": "6 Pd (3 at 2.60 and 3 at 2.62 Å), 3 Ca at 3.44 Å and 3 La at 3.54 Å [distorted icosahedron]"}, "lowest_mixture_of_other_formulas": [{"formula": "LaPd2Ga", "space_group": "Pnma", "share_of_atoms": 0.5, "formation_energy_eV_per_atom": -0.898, "structure_is_from": "the Materials Project"}, {"formula": "Ca2Pd3Ga", "space_group": "R-3m", "share_of_atoms": 0.25, "formation_energy_eV_per_atom": -0.809, "structure_is_from": "Alexandria"}, {"formula": "CaPd3Ga2", "space_group": "Imma", "share_of_atoms": 0.25, "formation_energy_eV_per_atom": -0.818, "structure_is_from": "our own calculations"}], "energy_above_that_mixture_meV_per_atom": 46}, "structure": {"cell": {"a": 4.387, "c": 9.578}, "sites": [["Ca", "1a", 0, 0, 0], ["La", "1d", "1/3", "2/3", 0.5], ["Pd", "2g", 0, 0, 0.3128], ["Pd", "2h", "1/3", "2/3", 0.1803], ["Ga", "2i", "2/3", "1/3", 0.2424]], "relaxed_in": "r²SCAN", "before_relaxation": {"source": "a calculated one from the Open Quantum Materials Database", "space_group": "P-6m2", "cell": {"a": 4.433, "c": 9.53}, "sites": [["Ca", "1a", 0, 0, 0], ["La", "1d", "1/3", "2/3", 0.5], ["Pd", "2g", 0, 0, 0.3172], ["Pd", "2h", "1/3", "2/3", 0.1776], ["Ga", "2i", "2/3", "1/3", 0.2423]]}}, "notes_on_the_results": {"notes": ["The formation energy is relative to fcc Ca, double hcp La, fcc Pd (ferromagnetic in r²SCAN, unlike the real metal; the moments lower that metal by about 10 meV per Pd atom) and α-Ga.", "No lower state came from starting with parallel spins."]}, "run_times": {"relaxation_and_ground_state": ["The learned potential PET-MAD, first guess at the structure, which DFT may not use (8 atoms): 10 s on 4 vCPUs (AMD EPYC).", "r²SCAN single point, 5 runs (8 atoms): from 10 s (81 k-points, spin-polarised) to 24 s (726 k-points) on 4 vCPUs (AMD EPYC), summing to 77 s.", "r²SCAN relaxation (8 atoms, 324 k-points, 5 steps): 30 s on 4 vCPUs (AMD EPYC).", "r²SCAN relaxation (8 atoms, 726 k-points, 5 steps): 8 s on 16 vCPUs (AMD EPYC).", "r²SCAN single point with band energies (8 atoms, 324 k-points, bands at 128 k-points): 35 s on 4 vCPUs (AMD EPYC).", "Together these used 12 vCPU-minutes."]}}